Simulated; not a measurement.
{"material": "amorphous In₂₀Ga₈S₆₆Se₆", "family": "selector and phase-change alloys", "design": {"base": "S", "second": "Se", "second_percent": 6, "third": "Ga", "third_percent": 8, "fourth": "In", "fourth_percent": 20}, "nominal_atomic_percent": {"Ga": 8.0, "In": 20.0, "S": 66.0, "Se": 6.0}, "method": "One cell of this glass, which learned potentials quenched from the melt and DFT then relaxed. One cell's values scatter about the glass's. The melts were cooled under a load, which was chosen to bring six trial glasses near their measured densities. So fast a quench leaves more disorder than a real glass has, and the composition may really crystallise or unmix. VASP then calculated the cells in r²SCAN+rVV10 at one k-point, without spin. A cell counts as relaxed if no force is over 0.15 eV/Å. A learned potential proposes how the ions follow a strain or a field, and directions in which it slides are pinned. That can leave one cell's modulus a fifth too high. The moduli are Voigt's averages, an upper bound. Neighbours are counted within 0.4 Å of the sum of their covalent radii but not across four-membered rings, and their means are over the atoms. The mean bond length averages each kind of bond's median. The formation energy is from the elements' crystals and molecules, whose runs had their own cutoff and k-meshes, with no correction. The electrons' responses are plain r²SCAN's. The spectrum is of independent electrons on a finer mesh, with the empty bands raised by HSE06's shift. Tauc's line is fitted where α is 100,000 to 400,000 per cm. The index is at 1550 nm, from that spectrum alone. The index leaves out the defects' absorption, below the Tauc gap or under 0.25 eV in r²SCAN. A nearly gapless cell's index can be a fifth from the others'.", "check_against_measurements": {"summary": "Against measurements on chalcogenide films and glasses, this method's mean error, and its root-mean-square error in a change, were: density 3% low and 4% (32 cases, and 1 with no value); Young's modulus 14% low and 20% (32 cases); index 7% high and 11% (18 cases); dielectric constant κ 4% high and 24% (8 cases, and 2 with no value); Tauc gap 22% low and 29% (27 cases). Over amorphous materials of all sorts, they were 1% high and 2% for 50 bond lengths, and 1% high and 13% for 53 coordination numbers. Between like materials the Tauc gap did no better than predicting no change. There were too few cases to judge dielectric constant κ. No formation energy or thermal conductivity was compared.", "properties": {"density": {"bar": "met", "least_change_taken_as_resolved": "10%"}, "Young's modulus": {"bar": "missed, with an error in a change of 20%, against a bar of 13% and 44% for predicting no change", "least_change_taken_as_resolved": "22%"}, "refractive index": {"bar": "missed, with an error in a change of 11%, against a bar of 3.5% and 22% for predicting no change", "least_change_taken_as_resolved": "13%"}, "mean bond length": {"bar": "missed, with an error in a change of 2.7% among films, against a bar of 2% and 22% for predicting no change", "least_change_taken_as_resolved": "4%"}, "mean coordination number": {"bar": "missed, with an error in a change of 13% (15% among films), against a bar of 10% and 69% for predicting no change", "least_change_taken_as_resolved": "17%"}}, "failed": {"Tauc gap, between like materials": "an error in a change of 29%, against a bar of 9% and 24% for predicting no change"}}, "atoms_in_the_cell": {"Ga": 8, "In": 20, "S": 66, "Se": 6}, "density_g_per_cm3": 3.491, "youngs_modulus_gpa": 27.445, "mean_coordination": 3.06, "mean_bond_length_angstrom": 2.421, "formation_energy_ev_per_atom": -0.388, "bulk_modulus_gpa": 19.16, "shear_modulus_gpa": 10.88, "failures": [], "structure_from_the_learned_potential": {"cubic_cell_side_angstrom": 13.49, "positions_angstrom": {"Ga": [[11.363, 11.656, 4.082], [8.318, 6.123, 2.355], [12.062, 8.896, 4.944], [9.357, 4.827, 5.256], [5.952, 0.012, 3.028], [4.072, 2.986, 10.784], [3.785, 7.728, 0.461], [4.979, 8.538, 6.168]], "In": [[13.486, 7.504, 12.515], [9.023, 3.742, 8.497], [1.875, 5.846, 9.953], [7.353, 8.399, 13.428], [6.243, 5.121, 5.381], [9.33, 13.203, 1.394], [10.896, 8.872, 1.094], [5.816, 5.579, 11.048], [3.968, 9.823, 3.252], [0.673, 9.433, 2.4], [6.009, 4.309, 0.768], [10.428, 7.646, 11.185], [8.01, 10.336, 3.895], [1.85, 7.282, 6.248], [7.808, 7.39, 7.961], [4.337, 8.834, 9.832], [2.561, 0.228, 11.033], [2.699, 10.959, 13.08], [11.82, 6.366, 8.42], [12.661, 3.949, 10.893]], "S": [[2.357, 2.447, 12.029], [12.972, 7.981, 6.772], [10.003, 13.291, 7.822], [4.002, 4.773, 9.422], [0.499, 1.184, 9.139], [10.504, 1.268, 2.962], [7.948, 5.917, 0.054], [4.488, 6.344, 6.542], [12.099, 3.388, 0.175], [3.032, 2.55, 6.46], [2.005, 5.178, 4.918], [1.043, 1.936, 1.856], [10.452, 5.037, 10.419], [7.234, 1.882, 3.275], [11.735, 11.501, 9.914], [6.119, 3.207, 11.801], [9.871, 0.094, 12.501], [9.484, 2.098, 12.219], [6.029, 8.822, 4.187], [13.381, 11.396, 8.639], [4.159, 5.628, 13.205], [8.041, 0.269, 8.003], [10.991, 11.39, 1.889], [2.675, 8.631, 12.135], [3.958, 2.682, 3.05], [10.068, 3.092, 0.426], [6.19, 9.245, 7.919], [10.601, 0.217, 4.704], [13.427, 10.785, 4.562], [8.239, 6.835, 5.562], [9.955, 8.163, 8.726], [0.191, 4.609, 4.1], [13.171, 9.683, 0.128], [3.254, 0.875, 7.532], [7.228, 11.939, 1.903], [10.154, 10.11, 5.344], [7.585, 12.297, 5.47], [4.413, 1.11, 9.292], [11.235, 6.645, 13.393], [7.166, 2.119, 1.247], [12.392, 1.497, 10.408], [2.953, 9.499, 5.712], [5.637, 11.819, 10.932], [4.04, 0.9, 2.039], [0.681, 1.274, 3.72], [6.346, 7.974, 11.014], [2.608, 7.734, 2.43], [2.271, 7.96, 8.769], [12.738, 8.099, 10.25], [4.502, 12.414, 4.481], [4.638, 2.552, 5.001], [7.798, 3.309, 6.005], [7.102, 5.251, 8.834], [9.989, 4.902, 3.124], [10.155, 11.384, 8.658], [5.694, 11.973, 6.102], [5.28, 9.403, 0.788], [13.109, 2.814, 4.793], [2.407, 11.341, 2.031], [13.378, 13.252, 7.765], [8.672, 8.429, 2.262], [0.996, 5.267, 12.202], [4.586, 12.643, 12.508], [6.146, 5.646, 2.934], [0.243, 4.63, 8.628], [12.324, 7.756, 3.049]], "Se": [[11.004, 4.287, 6.88], [0.764, 12.268, 12.051], [9.336, 9.727, 12.386], [4.019, 11.378, 9.49], [13.007, 1.326, 0.399], [7.977, 1.684, 9.679]]}}, "structure_relaxed_by_dft": {"cubic_cell_side_angstrom": 13.732, "positions_angstrom": {"Ga": [[11.348, 11.897, 3.963], [8.518, 6.2, 2.334], [12.264, 9.208, 4.962], [9.583, 5.077, 5.307], [5.973, 13.511, 3.149], [4.255, 3.031, 11.085], [3.738, 7.712, 0.31], [4.93, 8.487, 6.232]], "In": [[13.721, 7.741, 12.633], [9.29, 3.927, 8.556], [1.963, 5.923, 10.114], [7.427, 8.445, 13.605], [6.436, 5.227, 5.451], [9.141, 13.219, 1.152], [11.041, 9.076, 1.013], [5.947, 5.658, 11.129], [3.894, 9.461, 3.188], [0.599, 9.653, 2.332], [6.276, 4.402, 0.629], [10.572, 7.831, 11.361], [8.045, 10.27, 3.959], [1.72, 7.371, 6.425], [7.885, 7.533, 8.076], [4.397, 8.967, 9.953], [2.682, 0.279, 11.444], [2.894, 11.049, 13.395], [12.003, 6.653, 8.585], [12.894, 4.179, 11.028]], "S": [[2.627, 2.521, 12.455], [13.121, 8.273, 6.832], [10.33, 13.459, 7.748], [4.083, 4.755, 9.612], [0.783, 1.316, 9.573], [9.699, 1.224, 3.11], [8.199, 5.991, 0.007], [4.532, 6.285, 6.571], [12.394, 3.517, 0.129], [3.224, 2.485, 6.782], [1.932, 5.264, 5.116], [1.137, 2.175, 2.008], [10.651, 5.213, 10.561], [7.396, 1.705, 3.288], [11.99, 11.935, 10.162], [6.389, 3.291, 11.992], [10.109, 0.182, 12.719], [9.67, 2.172, 12.544], [6.033, 8.798, 4.246], [0.008, 11.839, 9.045], [4.319, 5.652, 13.33], [8.423, 0.368, 8.008], [11.021, 11.679, 1.765], [2.659, 8.756, 12.283], [4.182, 2.617, 3.39], [10.417, 3.144, 0.461], [6.124, 9.328, 7.962], [10.777, 0.395, 4.554], [13.464, 11.171, 4.475], [8.35, 7.03, 5.622], [10.019, 8.369, 8.891], [0.157, 4.839, 4.143], [13.33, 9.944, 0.06], [3.522, 0.85, 7.91], [7.159, 11.919, 2.046], [10.245, 10.37, 5.314], [7.719, 12.152, 5.808], [4.664, 1.113, 9.663], [11.47, 6.855, 13.569], [7.307, 1.953, 1.274], [12.892, 1.666, 10.781], [2.934, 9.484, 5.67], [5.659, 11.935, 11.12], [4.052, 0.795, 2.42], [0.577, 1.538, 3.823], [6.449, 8.084, 11.136], [2.402, 7.658, 2.202], [2.292, 8.066, 8.91], [12.87, 8.396, 10.394], [4.636, 12.593, 4.813], [4.825, 2.54, 5.322], [8.087, 3.451, 5.991], [7.237, 5.312, 8.892], [10.253, 5.099, 3.169], [10.517, 11.666, 8.794], [5.839, 12.245, 6.402], [5.271, 9.348, 0.759], [13.168, 3.069, 4.779], [2.581, 11.343, 2.176], [0.124, 13.67, 8.159], [8.784, 8.534, 2.218], [0.993, 5.447, 12.369], [4.771, 12.749, 12.776], [6.37, 5.571, 2.904], [0.206, 4.864, 8.758], [12.481, 8.04, 3.056]], "Se": [[11.243, 4.611, 6.949], [0.94, 12.555, 12.596], [9.382, 9.879, 12.607], [3.921, 11.537, 9.792], [13.438, 1.541, 0.438], [8.386, 1.76, 9.701]]}}, "run_times": ["melt and quench on a learned NEP in LAMMPS, and an anneal on PET-MAD-S 1.6, 6 runs (100 atoms): 991 to 1,508 s each on 4 vCPUs (AMD EPYC).", "r²SCAN+rVV10 relaxation in VASP, 6 runs (100 atoms): 570 to 5,399 s each on 16 vCPUs (AMD EPYC, Intel Xeon).", "r²SCAN response to a field in VASP, with no result, 3 runs: 82 to 114 s each on 16 vCPUs (AMD EPYC).", "r²SCAN+rVV10 elastic constants in VASP, 6 runs (100 atoms): 687 to 1,581 s each on 16 vCPUs (AMD EPYC, Intel Xeon).", "HSE06 levels in VASP, 4 runs (100 atoms): 151 to 1,288 s each on 16 vCPUs (AMD EPYC, Intel Xeon).", "r²SCAN optical spectrum in VASP, 4 runs (100 atoms): 416 to 1,008 s each on 16 vCPUs (AMD EPYC, Intel Xeon).", "r²SCAN response to a field in VASP (100 atoms): 2,746 s on 16 vCPUs (AMD EPYC).", "r²SCAN+rVV10 force constants in VASP (100 atoms): 658 s on 16 vCPUs (AMD EPYC)."]}